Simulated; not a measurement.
{"formula": "HfO2", "space_group": "Pbca", "property": "point defect", "of": {"defect": "S on O's site", "site": ["O", "8c", 0.1275, 0.7102, 0.3742]}, "method": {"name": "r²SCAN supercell at one k-point, searched from several starting structures in PBEsol, corrected for its size, and set against HSE06's band edges, with the energies of the states that are stable or nearly so from a larger supercell of 192 atoms", "program": "VASP 6.6.1, with our DFT code for the band edges and the permittivity, and pydefect 0.10.1 for the correction", "known_error": "This sort of defect wasn't checked systematically, but donors' levels deeper than 0.1 eV were 0.4 eV from measured ones on average, and anion vacancies' 0.6 eV; formation energies were 0.5 eV off for Schottky and Frenkel pairs, nearly all in halides, and a like calculation of neutral oxygen vacancies was 0.8 eV off; those tests had no larger supercell."}, "notes": ["The remaining notes are on the crystal's structure and ground state.", "The measured crystal that matches it was made under high pressure, and may be only metastable at normal pressure.", "A real form can lie above another if it is made at high pressure or temperature. DFT can also misrank two forms, as r²SCAN puts rutile above anatase, and hcp Co above bcc.", "The gap in r²SCAN is typically 20 to 30% too narrow, by our tests."], "caution": "Some of these results are doubtful; see the notes after them.", "values": {"host_band_gap_eV": 5.97, "stable_charges": [4, 2, 0], "further_charges_may_be_stable": true, "transition_levels": [{"charges": "+4/+2", "above_valence_band_eV": 1.27, "below_conduction_band_eV": 4.7}, {"charges": "+2/0", "above_valence_band_eV": 1.87, "below_conduction_band_eV": 4.1}], "formation_energy_with_fermi_level_at_valence_band_top_eV": {"+4": -4.17, "+3": -2.23, "+2": -1.64, "+1": 0.5, "0": 2.11}, "formation_energy_with_fermi_level_in_mid_gap_eV": 2.11, "growth_for_these_energies": {"favours_the_defect": "most", "chemical_potentials_from_elements_at_0_K_eV": {"S": 0.0, "O": -2.94}, "in_equilibrium_with": ["solid HfOS from the Materials Project"]}, "capture_of_a_carrier": {"charge_before": 2, "captures": "electron", "zero_phonon_line_eV": 3.84, "relaxation_energy_eV": 2.86, "mean_phonon_energy_meV": 46, "huang_rhys_factor": 62.7, "classical_barrier_to_nonradiative_capture_eV": 0.08, "emission_peak_if_radiative_eV": null, "emission_width_at_300_K_eV": null}}, "structure": {"cell": {"a": 5.063, "b": 10.012, "c": 5.23}, "sites": [["Hf", "8c", 0.2453, 0.1155, 0.0351], ["O", "8c", 0.0023, 0.0229, 0.7385], ["O", "8c", 0.1275, 0.7102, 0.3742]], "relaxed_in": "r²SCAN", "starting_structure": "a measured one from the Crystallography Open Database"}, "ground_state": {"method": "r²SCAN", "program": "our DFT code", "energy_above_hull_meV_per_atom": 15, "magnetic_order": "none"}, "notes_on_the_results": {"notes": ["Charges from +4 to −2 were calculated, in a supercell of 96 atoms whose images lie 10.5 Å apart. There, at one mean-value k-point, away from Γ, VASP relaxed 89 defect structures with PBEsol, and then, with r²SCAN, the best at each charge that the defect held. A relaxation stops, often at its first step in the second functional, once it is predicted to gain under 4 meV more in the first or 8 meV in the second, and that gain is counted. One that runs out of steps may have up to 50 meV left. The size correction (after Kumagai and Oba) uses a static permittivity of 19 to 23 by axis. Each of two sites of O had its own search through the charges. The numbers here are for the site O2, on which the defect costs least in r²SCAN, to within 0.1 eV, in mid-gap.", "Aligned by the mean electrostatic potential, HSE06's valence-band top lies 0.72 eV below r²SCAN's, and its conduction-band bottom 0.46 eV above r²SCAN's, whose gap is 4.79 eV with the supercell's settings. These values leave out spin–orbit coupling, which hardly changes the ground state's gap. Unless it is said below, a deep level stays put while those edges move, so its depth changes by that edge's shift.", "With r²SCAN, VASP also relaxed the states that are stable or nearly so in a larger supercell, of 192 atoms whose images lie 14.2 Å apart, and corrected them likewise. That changed their energies by +0.27 eV at +4, +0.09 eV at +3, +0.05 eV at +2, +0.05 eV at +1 and +0.02 eV at 0. The results include those changes, while the structures, the relaxation that follows a capture and any other state's energy are the first cell's. Counting from the valence-band top, the first cell alone gave (+4/+2) at 1.38 eV; (+2/0) at 1.89 eV. A still larger cell might move (+4/+2) by up to as much again, either way.", "The level (+4/+2) takes more than one electron at once (negative U), and there the charge +3 lies 0.68 eV higher. The level (+2/0) takes more than one electron at once (negative U), and there the charge +1 lies 0.26 eV higher.", "At a charge of 0, it has 3 Hf at 2.35 to 2.48 Å and 5 O at 2.61 to 2.85 Å, where O had 3 Hf at 2.04 to 2.16 Å and 5 O at 2.52 to 2.96 Å, and lies 0.4 Å off the site. At a charge of +2, it has 1 O at 1.70 Å, where O had 3 Hf at 2.04 to 2.16 Å (of which 3 Hf are now 2.41 to 2.54 Å away), and lies 0.3 Å off the site, and one O atom has moved 0.8 Å towards the defect's site. At a charge of +4, it has 2 O at 1.60 Å, where O had 3 Hf at 2.04 to 2.16 Å (of which 3 Hf are now 2.41 to 3.62 Å away), and lies 1.3 Å off the site, and one Hf atom has moved 0.8 Å away from the defect's site.", "At a charge of +2 the defect can capture an electron from the conduction-band bottom, which frees 3.84 eV. The atoms then move, by 6.7 amu^½ Å in mass-weighted distance, and give 2.86 eV to phonons, so the emission peaks at 0.98 eV. Of that relaxation, 0.29 eV is the correction for the cell's size, mostly for the ions' polarisation beyond it. The motion and its forces are only those within the cell. By the forces that set off that motion, the phonons' mean energy is 46 meV, and so the Huang–Rhys factor is 63. That makes the band 0.85 eV wide at half its height in the cold, and 1.01 eV at 300 K. The two states' parabolas cross 0.08 eV up, which is the classical barrier to capture without light. Any error in HSE06's gap passes into these energies. This capture is at the level (+2/+1), 2.13 eV above the valence-band top and 3.84 eV below the conduction-band bottom. That isn't among the levels above, since the state at a charge of +1 misses being stable by 0.26 eV where it comes nearest. In that state, with one unpaired electron and 48% of the atoms' spin on one S, it has 3 Hf at 2.36 to 2.50 Å and 5 O at 2.54 to 2.85 Å, where O had 3 Hf at 2.04 to 2.16 Å and 5 O at 2.52 to 2.96 Å, and lies 0.3 Å off the site. Stiff modes rule the phonons' mean energy, so the Huang–Rhys factor is a lower bound. By these energies so much of what the capture frees goes to phonons that it would hardly give light, so its peak and width are only for information. In our tests in GaN, this method's emission peaks were 0.15 to 0.9 eV too low.", "The levels on the other site are only for information, and are from r²SCAN's energies in the first supercell, counted from HSE06's valence-band top. On O1 it costs 0.81 eV more in mid-gap, and has (+4/0) at 1.83 eV.", "O₂ is taken as no richer than at 1000 K and 1 bar, and all else is at 0 K. With the Fermi level less than 1.04 eV above the valence-band top its energy is below zero, so it would form until it had pushed the Fermi level back.", "The size correction reaches 1.7 eV in the first supercell, so the energy at a charge of +4 is less sure. No charge more positive than +4 was calculated, though it may reach one, so a level may be missing, and the formation energy too high. An electron that might trap itself beside it wasn't sought. Only the nearest neighbours are listed, so longer bonds may be left out. An element's sites are numbered in the order in which the structure lists them. HSE06 often makes so wide a gap too narrow, by a few tenths of an eV or, in the widest, by over 2 eV, so levels may lie further from one edge or both than is given, and one just inside the true gap may be missed. The edges' error also passes into the formation energies of charged states, and of those with a shallow or localised carrier.", "The remaining notes are on the crystal's structure and ground state.", "The crystal lies 15 meV per atom above another structure of this formula, a measured one (COD 1528988) in space group P2_1/c."]}, "run_times": {"this_property": ["Our DFT code, r²SCAN single point (24 atoms, 48 k-points): 27 s on 4 vCPUs (AMD EPYC 7R43).", "Our DFT code, HSE06 single point with band energies (24 atoms, 18 k-points, bands at 8 k-points): 4.3 min on 16 vCPUs (Intel Xeon).", "Our DFT code, r²SCAN single point with band energies (24 atoms, 64 k-points, bands at 4 k-points): 20 s on 4 vCPUs (AMD EPYC).", "Our DFT code, r²SCAN DFPT Γ-point phonons, permittivity and Born charges with their ground state (24 atoms, 48 k-points, further k-points of its own for the field's response): 2.5 min on 4 vCPUs (AMD EPYC 9R05).", "pydefect, finite-size charge corrections, 110 runs: 2 to 6 s each on 4 vCPUs, summing to 5.3 min.", "Its runs, timed or not, include those on the perfect crystal, and any on an element, but not those behind its hull of competing phases."]}}